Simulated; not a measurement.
{"formula": "ZrIrCuAl", "space_group": "F-43m", "property": "relaxed structure and formation energy", "method": {"name": "r²SCAN", "program": "dft", "known_error": "On alloys and other crystals with few anions or none in our tests, it missed measured formation enthalpies by 0.05 eV per atom and volumes by 1.5% on average. Its competing phases and elements may have used any of our builds. Put on one zero, their energies agreed within 0.13 meV per atom in nine of ten, but about one magnetic run in fifty ended in another state."}, "notes": ["A learned potential took the relaxation's first steps, and DFT finished it. No distortion of lower symmetry was looked for, except any that an order of spins or orbitals brings, so the crystal may be unstable against one.", "The values with spin–orbit coupling rest on a further run, with no atom moved. All the others leave it out.", "The hull is built from a list of measured and predicted phases of these elements, in the same method. Most of those were relaxed by a learned potential and then loosely by DFT, which in a few left the potential's cell as it was.", "In our tests the cohesive energies of 22 transition metals missed by 0.4 eV per atom on average, and a compound carries its elements' errors in proportion.", "The states at the Fermi level are averaged over about 0.1 eV.", "The formation energy is relative to ω-Zr (lower in r²SCAN than its usual form), fcc Ir, fcc Cu and fcc Al.", "Our list of phases has no other structure of this formula, so none was compared."], "structure": {"cell": {"a": 6.288}, "sites": [["Zr", "4a", 0, 0, 0], ["Ir", "4c", 0.25, 0.25, 0.25], ["Cu", "4d", 0.75, 0.75, 0.75], ["Al", "4b", 0.5, 0.5, 0.5]], "relaxed_in": "r²SCAN", "before_relaxation": {"source": "a calculated one from the Open Quantum Materials Database", "space_group": "F-43m", "cell": {"a": 6.325}, "sites": [["Zr", "4a", 0, 0, 0], ["Ir", "4c", 0.25, 0.25, 0.25], ["Cu", "4d", 0.75, 0.75, 0.75], ["Al", "4b", 0.5, 0.5, 0.5]]}}, "values": {"formation_energy_eV_per_atom": -0.694, "energy_above_hull_meV_per_atom": 74, "cohesive_energy_eV_per_atom": 5.77, "band_gap_eV": 0.0, "states_at_fermi_level_per_eV_per_atom": 0.67, "unenhanced_sommerfeld_coefficient_mJ_per_K2_per_mol_of_atoms": 1.58, "density_g_per_cm3": 9.99, "volume_Å3_per_atom": 15.54, "magnetic_order": "none", "formation_energy_with_spin_orbit_eV_per_atom": -0.688, "band_gap_with_spin_orbit_eV": 0.0, "states_at_fermi_level_with_spin_orbit_per_eV_per_atom": 0.69, "dimensions_of_bonding": 3, "is_polar": false, "nearest_neighbours_Å": {"Ir–Al": 2.72, "Zr–Cu": 2.72, "Zr–Ir": 2.72}, "neighbours": {"Zr": "4 Ir at 2.72 Å, 4 Cu at 2.72 Å and 6 Al at 3.14 Å", "Ir": "4 Zr at 2.72 Å, 4 Al at 2.72 Å and 6 Cu at 3.14 Å", "Cu": "4 Zr at 2.72 Å, 4 Al at 2.72 Å and 6 Ir at 3.14 Å", "Al": "4 Ir at 2.72 Å, 4 Cu at 2.72 Å and 6 Zr at 3.14 Å"}, "lowest_mixture_of_other_formulas": [{"formula": "ZrIrAl", "space_group": "Pnma", "share_of_atoms": 0.75, "formation_energy_eV_per_atom": -1.024, "structure_is_from": "Alexandria"}, {"formula": "Cu", "share_of_atoms": 0.25}], "energy_above_that_mixture_meV_per_atom": 74}, "notes_on_the_results": {"notes": ["No lower state came from starting with parallel or opposed spins."]}, "run_times": {"relaxation_and_ground_state": ["The learned potential PET-MAD, first guess at the structure, which DFT may not use (4 atoms): 14 s on 4 vCPUs (Intel Xeon).", "r²SCAN single point, 7 runs: from 4 s (4 atoms, 8×8×8 k-mesh, light settings) to 22 s (8 atoms, 256 k-points, spin-polarised, light settings) on 4 vCPUs (Intel Xeon), summing to 79 s.", "r²SCAN relaxation, 2 runs (4 atoms, 4 steps): 8 s (9×9×9 k-mesh) and 18 s (15×15×15 k-mesh) on 4 vCPUs (Intel Xeon).", "r²SCAN single point with band energies (4 atoms, 9×9×9 k-mesh, bands at 132 k-points): 9 s on 4 vCPUs (Intel Xeon).", "r²SCAN single point with density of states (4 atoms, 13×13×13 k-mesh): 11 s on 4 vCPUs (Intel Xeon).", "r²SCAN+SOC single point with density of states (4 atoms, 13×13×13 k-mesh): 13 s on 16 vCPUs (Intel Xeon).", "Together these used 13 vCPU-minutes."]}}